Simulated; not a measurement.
{"formula": "Sc6AuZn3", "space_group": "P2_1/m", "property": "Mössbauer parameters", "of": {"nucleus": "197Au"}, "method": {"name": "r²SCAN", "program": "dft", "known_error": "Those of linear gold(I) were 11 to 38% too small, and those of square-planar gold(III) up to 1.9 mm/s off, most of all where the measured one is near zero."}, "notes": ["Spin–orbit coupling is left out, which can move the gradients at and beside Au. In our tests it moved some heavy elements' by next to nothing, and Bi's in Bi₂Se₃ by over half.", "The line was fitted to shifts from −1.47 to +2.45 mm/s, so one outside that range may be further off."], "values": {"sites": {"Au": {"isomer_shift_mm_per_s": null, "quadrupole_splitting_mm_per_s": 2.32, "Vzz_1e21_V_per_m2": 19.8, "asymmetry": 0.8, "Vzz_axis": "at 26° to its shortest bond (to Sc)"}}}, "structure": {"cell": {"a": 8.606, "b": 4.643, "c": 10.611, "beta": 108.76}, "sites": [["Sc", "2e", 0.0176, 0.25, 0.3983], ["Sc", "2e", 0.2384, 0.25, 0.01], ["Sc", "2e", 0.368, 0.25, 0.6175], ["Sc", "2e", 0.3773, 0.25, 0.3388], ["Sc", "2e", 0.6316, 0.25, 0.1558], ["Sc", "2e", 0.8574, 0.25, 0.8141], ["Au", "2e", 0.5743, 0.25, 0.8692], ["Zn", "2e", 0.1322, 0.25, 0.7334], ["Zn", "2e", 0.7321, 0.25, 0.5289], ["Zn", "2e", 0.9585, 0.25, 0.1199]], "relaxed_in": "r²SCAN", "starting_structure": "a calculated one from the Alexandria database"}, "ground_state": {"method": "r²SCAN", "program": "dft", "energy_above_hull_meV_per_atom": 71, "magnetic_order": "none"}, "notes_on_the_results": {"notes": ["The parameters are for atoms at rest. Velocities are for the γ ray of 77.3 keV. The splitting has the sign of eQVzz, for the ground level's tabulated quadrupole moment Q of +547 mb (Stone, IAEA, INDC(NDS)-0833, 2021).", "At Au the isomer shift comes out as +6.54 mm/s.", "By Löwdin's projections in the DFT code, Au's d orbitals hold 9.51 electrons, and dxy + dx²−y² − (dxz + dyz)/2 − dz² is 0.00, with z along the axis of Vzz. These counts move charge from anions to cations, so they compare only between sites with like neighbours, and to about 0.03 electron. A positive imbalance makes Vzz more positive, but uneven p orbitals, which aren't counted, often outweigh it.", "The isomer shift is against a source in Pt, from the density at the nucleus by a straight line that is fitted to the measured shifts of 12 sites. It misses those by nearly a fifth of their range, so the shift isn't given as a value."]}, "run_times": {"this_property": ["r²SCAN single point with electric field gradients (20 atoms, 480 k-points): 2.0 min on 16 vCPUs (Intel Xeon).", "r²SCAN single point with electric field gradients on a coarser k-mesh as a check (20 atoms, 240 k-points): 3.3 min on 4 vCPUs (Intel Xeon).", "r²SCAN single point (20 atoms, 240 k-points): 71 s on 16 vCPUs (Intel Xeon).", "Together these used 64 vCPU-minutes."]}}